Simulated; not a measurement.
{"formula": "Zr2RuGe2", "space_group": "C2/m", "property": "electric field gradients and quadrupole couplings", "method": {"name": "r²SCAN", "program": "dft", "known_error": "In our tests on 74 crystals, 83 quadrupole couplings of various elements lay typically 10% from the measured ones, and within 25% four times in five, though small ones can be far off."}, "notes": ["The gradients are for atoms at rest. Vzz is the tensor's principal value of largest size. A coupling is the size of eQVzz/h, for the isotope's tabulated quadrupole moment Q (Stone, IAEA, INDC(NDS)-0833, 2021). A site's number counts its element's sites in the structure's order."], "caution": "Some of these results are doubtful; see the notes after them.", "structure": {"cell": {"a": 10.194, "b": 4.093, "c": 9.69, "beta": 118.06}, "sites": [["Zr", "4i", 0.0021, 0, 0.326], ["Zr", "4i", 0.1822, 0, 0.1], ["Ru", "4i", 0.2786, 0, 0.627], ["Ge", "4i", 0.3578, 0, 0.4216], ["Ge", "4i", 0.4766, 0, 0.1224]], "relaxed_in": "r²SCAN", "starting_structure": "a calculated one from the Alexandria database"}, "values": {"sites": {"Zr1": {"Vzz_1e21_V_per_m2": -4.35, "asymmetry": 0.26, "isotope": "91Zr", "quadrupole_coupling_size_MHz": 18.5, "highest_NQR_line_MHz": 5.49}, "Zr2": {"Vzz_1e21_V_per_m2": -5.14, "asymmetry": 0.58, "isotope": "91Zr", "quadrupole_coupling_size_MHz": 21.9, "highest_NQR_line_MHz": 6.2}, "Ru": {"Vzz_1e21_V_per_m2": 5.19, "asymmetry": 0.14, "isotope": "101Ru", "quadrupole_coupling_size_MHz": 57.7, "highest_NQR_line_MHz": 17.2}, "Ge1": {"Vzz_1e21_V_per_m2": -6.65, "asymmetry": 0.87, "Vzz_axis": "along b", "isotope": "73Ge", "quadrupole_coupling_size_MHz": 31.5, "highest_NQR_line_MHz": 4.91}, "Ge2": {"Vzz_1e21_V_per_m2": 8.34, "asymmetry": 0.02, "Vzz_axis": "towards a neighbouring Ge", "isotope": "73Ge", "quadrupole_coupling_size_MHz": 39.5, "highest_NQR_line_MHz": 6.58}}}, "ground_state": {"method": "r²SCAN", "program": "dft", "energy_above_hull_meV_per_atom": 60, "magnetic_order": "none"}, "notes_on_the_results": {"notes": ["By Löwdin's projections, Ge1's p orbital along the axis of Vzz holds 1.07 electrons, and the two across it 0.97 each on average; Ge2's p orbital along the axis of Vzz holds 0.93 electrons, and the two across it 1.11 each on average. These counts move charge from anions to cations, so they compare only between sites with like neighbours, and to about 0.03 electron. In our tests an imbalance of under 0.2 electron followed the gradient poorly.", "At Zr1, Zr2 and Ru, a coarser mesh of k-points may change the gradient by up to a quarter, or by 0.04 × 10²¹ V/m² where it is small.", "Where the asymmetry is near 1, Vzz's sign and axis say little."]}, "run_times": {"this_property": ["r²SCAN single point with electric field gradients, 2 runs (10 atoms): 12 s (1,080 k-points) and 21 s (2,240 k-points) on 16 vCPUs (AMD EPYC).", "r²SCAN single point (10 atoms, 540 k-points): 19 s on 16 vCPUs (Intel Xeon).", "Together these used 14 vCPU-minutes."]}}